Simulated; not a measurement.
{"material": "amorphous La₃₄Nb₃₃Ti₃₃ oxide", "family": "optical oxide films and glasses", "design": {"base": "Ti", "second": "Nb", "second_percent": 33, "third": "La", "third_percent": 34, "fourth": null, "fourth_percent": 0}, "nominal_atomic_percent": {"La": 11.35, "Nb": 11.02, "O": 66.61, "Ti": 11.02}, "method": "The learned potential PET-MAD-S 1.6 cooled 6 melts of about 99 atoms (starting temperature 3600 to 4100 K) at 78 to 90 K/ps, with its pressure corrected to DFT's, to 45% of their starting temperature, and then to 300 K in a few ps. r²SCAN+rVV10 then relaxed each glass's atoms and volume at 0 K. Springs kept the hot anions from pairing. So fast a quench leaves more disorder than a real glass has, and the composition may really crystallise or unmix. VASP then calculated the cells in r²SCAN+rVV10 at one k-point, without spin. A cell counts as relaxed if no force is over 0.15 eV/Å. A learned potential proposes how the ions follow a strain or a field, and directions in which it slides are pinned. That can leave one cell's modulus a fifth too high. The moduli are Voigt's averages, an upper bound. Neighbours are counted within 1.32 times the cation's usual distance to its three nearest anions, and their means are over the cations. The mean bond length averages each kind of bond's median. The formation energy is from the elements' crystals and molecules, whose runs had their own cutoff and k-meshes, with no correction. The electrons' responses are plain r²SCAN's. The spectrum is of independent electrons on a finer mesh, with the empty bands raised by HSE06's shift. Tauc's line is fitted where α is 30,000 to 200,000 per cm, and no gap is given where it ends well below the cells' lowest transitions. The index is at 633 nm, from ε∞ in a finite field, with that spectrum's dispersion.", "check_against_measurements": {"summary": "Against measurements on dense films and bulk glasses of oxides and oxynitrides, this method's mean error, and its root-mean-square error in a change, were: density 1% low and 5% (45 cases); Young's modulus 18% low and 21% (29 cases); index 1% high and 3% (34 cases); dielectric constant κ 3% low and 37% (76 cases); Tauc gap 13% low and 23% (31 cases, and 1 with no value). Over amorphous materials of all sorts, they were 1% high and 2% for 50 bond lengths, and 1% high and 13% for 53 coordination numbers. No formation energy or thermal conductivity was compared.", "properties": {"density": {"bar": "met", "least_change_taken_as_resolved": "12%"}, "Young's modulus": {"bar": "missed, with an error in a change of 21% (23% among films), against a bar of 11% and 64% for predicting no change", "least_change_taken_as_resolved": "26%"}, "refractive index": {"bar": "missed, with an error in a change of 4.1% among films, against a bar of 3.5% and 19% for predicting no change", "least_change_taken_as_resolved": "7%"}, "dielectric constant κ": {"bar": "missed, with an error in a change of 37% (45% among films), against a bar of 15% and 90% for predicting no change", "least_change_taken_as_resolved": "57%"}, "Tauc gap": {"bar": "missed, with an error in a change of 23%, against a bar of 9% and 39% for predicting no change", "least_change_taken_as_resolved": "26%"}, "mean bond length": {"bar": "missed, with an error in a change of 2.7% among films, against a bar of 2% and 22% for predicting no change", "least_change_taken_as_resolved": "4%"}, "mean coordination number": {"bar": "missed, with an error in a change of 13% (15% among films), against a bar of 10% and 69% for predicting no change", "least_change_taken_as_resolved": "17%"}}}, "known_limit": "In the comparison with measurements, five of nine films with much La or Zr had a calculated κ of 1.6 to 1.8 times the measured one, though two of LaLuO₃ had a third too little. So a rise in κ that comes from adding either may not be real.", "density_g_per_cm3": {"mean": 5.08, "standard_error": 0.064, "cells": 6}, "youngs_modulus_gpa": {"mean": 85.202, "standard_error": 4.024, "cells": 6}, "refractive_index": {"mean": 2.185, "standard_error": 0.015, "cells": 4}, "static_dielectric_constant": {"mean": 24.991, "standard_error": 0.876, "cells": 4}, "tauc_gap_ev": {"mean": 4.3, "standard_error": 0.061, "cells": 4}, "mean_coordination": {"mean": 6.278, "standard_error": 0.062, "cells": 6}, "mean_bond_length_angstrom": {"mean": 2.179, "standard_error": 0.008, "cells": 6}, "formation_energy_ev_per_atom": {"mean": -3.355, "standard_error": 0.01, "cells": 6}, "reuss_lower_bound_on_youngs_modulus_gpa": 70.008, "neighbours": {"La": {"O": {"number": 7.821, "median_distance_angstrom": 2.509}}, "Nb": {"O": {"number": 5.662, "median_distance_angstrom": 1.961}}, "O": {"La": {"number": 1.327, "median_distance_angstrom": 2.509}, "Nb": {"number": 0.932, "median_distance_angstrom": 1.961}, "Ti": {"number": 0.889, "median_distance_angstrom": 1.917}}, "Ti": {"O": {"number": 5.318, "median_distance_angstrom": 1.917}}}, "spectrum": {"note": "Near and below the gap it includes the defect states that so fast a quench leaves.", "photon_energy_ev": [3.3, 3.8, 4.3, 4.8, 5.3, 5.8, 6.3, 6.8, 7.3], "epsilon_2": [0.0, 0.0, 0.043, 0.624, 2.319, 4.179, 5.249, 5.45, 5.28]}, "notes_on_the_results": {"remarks": ["HSE06's highest filled and lowest empty levels at Γ, which may be a defect's, lie 4.11, 4.45, 4.17, 4.23 eV apart in the cells. It puts the six levels on each side of the gap 1.13 eV further apart, on average, than r²SCAN does.", "Tauc's line is fitted to the cells' mean r²SCAN spectrum of independent electrons, raised by that much, where α is 30,000 to 200,000 cm⁻¹. α first reaches 10,000 cm⁻¹ at 4.50 eV and 100,000 cm⁻¹ at 5.00 eV.", "The cells' own indices are 2.152, 2.189, 2.174, 2.224, and those cells' mean density is 5.095 g/cm³."]}, "run_times": ["melt and quench on the learned potential PET-MAD-S 1.6 (with VASP's single points, to correct its pressure), 6 runs (98 to 99 atoms): 7,803 to 8,325 s each on 4 vCPUs (AMD EPYC).", "r²SCAN+rVV10 relaxation in VASP, 6 runs (98 to 99 atoms): 557 to 2,413 s each on 16 vCPUs (AMD EPYC, Intel Xeon).", "r²SCAN response to a field in VASP, 4 runs (99 atoms): 2,609 to 4,081 s each on 16 vCPUs (AMD EPYC, Intel Xeon).", "r²SCAN+rVV10 force constants in VASP, 4 runs (99 atoms): 1,014 to 1,453 s each on 16 vCPUs (AMD EPYC).", "r²SCAN+rVV10 elastic constants in VASP, 6 runs (98 to 99 atoms): 1,638 to 3,488 s each on 16 vCPUs (AMD EPYC, Intel Xeon).", "HSE06 levels in VASP, 4 runs (99 atoms): 336 to 508 s each on 16 vCPUs (AMD EPYC, Intel Xeon).", "r²SCAN optical spectrum in VASP, 4 runs (99 atoms): 739 to 1,395 s each on 16 vCPUs (AMD EPYC, Intel Xeon)."]}